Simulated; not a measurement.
{"formula": "Li3Gd(BO3)2", "space_group": "P2_1/c", "property": "relaxed structure and formation energy", "method": {"name": "r²SCAN", "program": "dft", "known_error": "On oxides and halides in our tests, it missed measured formation enthalpies by 0.07 eV per atom and volumes by 1% on average. Its competing phases and elements may have used any of our builds. Put on one zero, their energies agreed within 0.13 meV per atom in nine of ten, but about one magnetic run in fifty ended in another state."}, "notes": ["A learned potential took the relaxation's first steps, and DFT finished it. No distortion of lower symmetry was looked for, except any that an order of spins or orbitals brings, so the crystal may be unstable against one.", "The hull is built from a list of measured and predicted phases of these elements, in the same method. Most of those were relaxed by a learned potential and then loosely by DFT, which in a few left the potential's cell as it was.", "A label such as Li1 counts that element's sites, in the structure's order.", "Our list of phases has no other structure of this formula, so none was compared.", "The gap in r²SCAN is typically 20 to 30% too narrow, by our tests.", "r²SCAN can choose the wrong magnetic order, or give one to a crystal that really has none."], "caution": "Some of these results are doubtful; see the notes after them.", "structure": {"cell": {"a": 8.732, "b": 6.393, "c": 10.071, "beta": 117.01}, "sites": [["Li", "4e", 0.1054, 0.2437, 0.478], ["Li", "4e", 0.2041, 0.5613, 0.1662], ["Li", "4e", 0.3366, 0.7209, 0.5419], ["Gd", "4e", 0.3175, 0.0265, 0.2995], ["B", "4e", 0.0409, 0.6632, 0.8235], ["B", "4e", 0.4482, 0.1702, 0.1066], ["O", "4e", 0.0888, 0.7108, 0.7132], ["O", "4e", 0.1176, 0.2097, 0.6871], ["O", "4e", 0.1643, 0.5598, 0.9484], ["O", "4e", 0.2968, 0.0636, 0.0595], ["O", "4e", 0.4401, 0.6788, 0.2424], ["O", "4e", 0.4905, 0.2163, 0.5125]], "relaxed_in": "r²SCAN", "before_relaxation": {"source": "a measured one from the Crystallography Open Database", "space_group": "P2_1/c", "cell": {"a": 8.724, "b": 6.425, "c": 10.095, "beta": 116.85}, "sites": [["Li", "4e", 0.1036, 0.2446, 0.4773], ["Li", "4e", 0.2034, 0.5615, 0.166], ["Li", "4e", 0.3356, 0.7188, 0.5399], ["Gd", "4e", 0.318, 0.0274, 0.3004], ["B", "4e", 0.0404, 0.6631, 0.8228], ["B", "4e", 0.4476, 0.1713, 0.107], ["O", "4e", 0.0897, 0.7092, 0.7129], ["O", "4e", 0.1188, 0.2091, 0.6891], ["O", "4e", 0.1638, 0.5607, 0.9474], ["O", "4e", 0.2971, 0.0642, 0.0605], ["O", "4e", 0.4415, 0.6812, 0.2421], ["O", "4e", 0.4899, 0.2147, 0.5133]]}}, "values": {"formation_energy_eV_per_atom": -2.797, "energy_above_hull_meV_per_atom": 0, "cohesive_energy_eV_per_atom": 5.98, "band_gap_eV": 4.86, "gap_is_direct": true, "least_direct_gap_eV": 4.86, "density_g_per_cm3": 3.92, "volume_Å3_per_atom": 10.44, "magnetic_order": "antiferromagnetic", "kind_of_order_is_decided_in_this_method": false, "net_moment_μB_per_formula_unit": 0.0, "dimensions_of_bonding": 3, "is_polar": false, "nearest_neighbours_Å": {"B–O": 1.37, "Li–O": 1.87, "Gd–O": 2.32}, "neighbours": {"Li1 and Li2": "4 O at 1.92 to 2.07 Å [LiO₄, with angles of 90 to 133°]", "Li3": "4 O at 1.87 to 1.96 Å [LiO₄, with angles of 99 to 127°]", "Gd": "8 O at 2.32 to 2.64 Å", "B1 and B2": "3 O at 1.37 to 1.40 Å", "O1, O2 and O4": "1 B at 1.37 to 1.39 Å, 2 Li at 1.88 to 2.07 Å and 1 Gd at 2.32 to 2.35 Å", "O3": "1 B at 1.40 Å, 3 Li (1 at 1.96 and 2 at 2.06 Å) and 1 Gd at 2.48 Å", "O5": "1 B at 1.39 Å, 2 Li at 1.91 and 1.99 Å and 2 Gd at 2.53 and 2.64 Å", "O6": "1 B at 1.37 Å, 1 Li at 1.87 Å and 2 Gd at 2.33 and 2.43 Å"}, "shortest_distances_of_other_pairs_Å": {"Li–Li": 2.48, "Gd–B": 2.81, "Li–Gd": 3.07, "Gd–Gd": 3.86}, "lowest_mixture_of_other_formulas": [{"formula": "Li3BO3", "space_group": "P2_1/c", "share_of_atoms": 0.583, "formation_energy_eV_per_atom": -2.42, "structure_is_from": "the Materials Project"}, {"formula": "GdBO3", "space_group": "C2/c", "share_of_atoms": 0.417, "formation_energy_eV_per_atom": -3.31, "structure_is_from": "the Materials Project"}], "energy_above_that_mixture_meV_per_atom": -5}, "measured": ["Measured at an unlisted temperature: a = 8.724 Å, b = 6.425 Å, c = 10.095 Å and β = 116.85° (Jubera et al., Solid State Sciences, 2001; COD 1510705). The relaxed volume is 0.8% smaller. In the measured cell, the relaxed fractional coordinates put every atom within 0.03 Å of its measured place.", "Measured: volume 10.52 Å³/atom (diffraction)."], "notes_on_the_results": {"notes": ["The lowest orders that were compared lie within 1 meV per magnetic atom of each other, so in this method the crystal would order only below about 10 K, if at all, unless other pairs of spins couple more strongly.", "Through its 4 O, Li1 shares edges with 1 Li and 1 Gd, and corners with 3 Li (Li–O–Li 88 to 142°), 2 Gd and 4 B. Through its 4 O, Li2 shares edges with 2 Li and 1 Gd, and corners with 1 Li (Li–O–Li 88°), 3 Gd and 4 B. Through its 4 O, Li3 shares edges with 1 Li and 3 Gd, and corners with 2 Li (Li–O–Li 138 to 142°) and 4 B. Through its 8 O, Gd shares edges with 5 Li, 1 Gd and 3 B, and corners with 5 Li, 2 Gd and 2 B. Through its 3 O, B1 shares an edge with 1 Gd, and corners with 7 Li and 1 Gd. Through its 3 O, B2 shares edges with 2 Gd, and corners with 5 Li and 1 Gd.", "The formation energy is relative to bcc Li, ferromagnetic hcp Gd, α-rhombohedral B and O₂ molecules.", "The relaxed crystal is itself among the listed phases, one from the Materials Project, and the Materials Project or the COD lists a sample in its space group.", "The magnetic order is undecided, since the lowest states are too close to rank with confidence.", "The band gap is direct, at the zone-boundary point k = (0.5, 0, 0). The conduction bands are as low at Γ, to within 0.01 eV. Here k is in the reciprocal axes of the conventional cell."]}, "run_times": {"relaxation_and_ground_state": ["The learned potential PET-OMat, first guess at the structure, which DFT may not use (48 atoms): 12 s on 4 vCPUs (Intel Xeon).", "r²SCAN single point, 19 runs (spin-polarised): from 13 s (48 atoms, 24 k-points, light settings) to 2.2 min (48 atoms, 84 k-points) on 16 vCPUs (AMD EPYC), summing to 9.8 min.", "r²SCAN relaxation (48 atoms, 24 k-points, spin-polarised, 5 steps): 24 s on 16 vCPUs (AMD EPYC).", "r²SCAN single point with band energies, 3 runs (48 atoms, 84 k-points, spin-polarised): from 95 s (bands at 27 k-points) to 2.6 min (bands at 62 k-points) on 16 vCPUs (AMD EPYC), summing to 5.8 min.", "Together these used 4.3 vCPU-hours."]}}